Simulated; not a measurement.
{"formula": "RbFePaO4", "space_group": "Imma", "property": "effective masses", "method": {"name": "r²SCAN+U without spin–orbit coupling or phonons, as the bare bands' conductivity masses, averaged over each edge's carriers at 300 K", "program": "The DFT code and BoltzTraP2 26.3.1"}, "notes": ["A carrier's mass is the harmonic mean over directions.", "The distance to the next band is the least at one k-point, among the states within 0.1 eV of the edge.", "The moments are held in their order, which a real crystal may have lost at 300 K. Another order, even of nearly the same energy, can halve or double a heavy mass.", "Values are capped at 50 mₑ. A heavier mass is only rough, and the interpolation's noise can make it far too light.", "These masses can depend strongly on the U, and with the same U two codes differed by a quarter in one of our tests. Real carriers in such a crystal may hop as small polarons, which are left out.", "In reality an actinide's 5f bands are much changed by spin–orbit coupling and by correlation, which are left out, so the figures for any edge that is made of them are only a rough guide.", "The remaining notes are on the crystal's structure and ground state.", "Few compounds of Pa have been made, so a missing competing phase is likelier than usual.", "In our tests on oxides, the gap in r²SCAN with a U missed measured ones by 0.5 eV on average, and was about as often too wide as too narrow.", "r²SCAN+U can choose the wrong magnetic order, or give one to a crystal that really has none."], "caution": "Some of these results are doubtful; see the notes after them.", "values": {"electron_mass_mₑ": 8.3, "electron_masses_by_direction_mₑ": {"along a": 6.1, "along b": 8.9, "along c": 12}, "electron_density_of_states_mass_mₑ": 6.4, "effective_density_of_conduction_states_at_300_K_per_cm3": 4e+20, "distance_to_the_next_conduction_band_of_its_spin_eV": 0.0, "hole_mass_mₑ": 37, "hole_masses_by_direction_mₑ": {"along b": 12, "along c": "over 50", "along a": "over 50"}, "hole_density_of_states_mass_mₑ": 28, "effective_density_of_valence_states_at_300_K_per_cm3": 3.8e+21, "distance_to_the_next_valence_band_of_its_spin_eV": 0.0}, "structure": {"cell": {"a": 7.361, "b": 7.679, "c": 8.254}, "sites": [["Rb", "4e", 0, 0.25, 0.6658], ["Fe", "4a", 0, 0, 0], ["Pa", "4c", 0.25, 0.25, 0.25], ["O", "8h", 0, 0.0725, 0.24], ["O", "8i", 0.195, 0.25, 0.0074]], "relaxed_in": "r²SCAN+U (U = 2.5 eV on Fe)", "starting_structure": "a calculated one from the Alexandria database"}, "ground_state": {"method": "r²SCAN+U", "program": "dft", "energy_above_hull_meV_per_atom": 229, "magnetic_order": "antiferromagnetic", "kind_of_order_is_decided_in_this_method": false}, "notes_on_the_results": {"notes": ["Holes: 12.3 mₑ along b, over 1500 along c and over 1500 along a, with a harmonic mean of 36.7. Their density-of-states mass, with all bands and valleys, is 28.2 mₑ. At the edge's own wavevector, the next band of its spin lies 0.17 eV lower. Among the states within 0.1 eV of the edge, that vertical distance falls to zero.", "The magnetic cell is twice as large as the crystal's primitive cell. That folds the bands, so the next band can be the same one, brought from another wavevector.", "The interpolation failed our checks on a uniform k-mesh of 120 points, so these masses are from one of 336, with any finer points near the band edges.", "The remaining notes are on the crystal's structure and ground state.", "The lowest calculated mixture of competing phases rests on the fitted energy of Fe, with which that metal's compounds are usually off by 0.1 eV for each of its atoms, and seldom by over 0.3. Alloys and other metal-rich compounds of Fe are left out in r²SCAN+U, and one of them might lower the mixture.", "The magnetic order is undecided, since the lowest states are too close to rank with confidence."], "on_the_method": {"known_error": "We have no test on magnets or on bands as narrow as its electrons' and holes', whose masses depend strongly on the functional and the U, and whose real carriers often hop as small polarons."}}, "run_times": {"this_property": ["r²SCAN+U single point with band energies, 15 runs (28 atoms, 96 k-points, spin-polarised): from 41 s (bands at 1 k-point) to 8.5 min (bands at 191 k-points) on 16 vCPUs, summing to 58 min.", "BoltzTraP2, band interpolation and Boltzmann transport (28 atoms, 24 bands, 319 irreducible k-points): 6 s on 4 vCPUs (AMD EPYC).", "BoltzTraP2, band interpolation and Boltzmann transport (28 atoms, 24 bands, 1,090 irreducible k-points): 61 s on 32 vCPUs (Intel Xeon).", "Together these used 16 vCPU-hours."]}}